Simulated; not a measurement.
{"formula": "YPd2Sb2", "space_group": "P4/nmm", "property": "Mössbauer parameters", "of": {"nucleus": "121Sb"}, "method": {"name": "r²SCAN", "program": "dft", "known_error": "In our tests its isomer shifts missed 16 measured ones by 0.5 mm/s on average, and its quadrupole couplings missed 83 measured ones of various elements, three of them Sb's, by 10% in the median."}, "notes": ["The parameters are for atoms at rest. Velocities are for the γ ray of 37.13 keV. The coupling is eQVzz, for the ground level's tabulated quadrupole moment Q of −543 mb (Stone, IAEA, INDC(NDS)-0833, 2021). A site's number counts its element's sites in the structure's order.", "The isomer shift is against InSb, from the density at the nucleus by a straight line that is fitted to the measured shifts of 16 sites. In our tests that line put InSb itself at +0.47 mm/s, and not at zero. How well it ranks similar crystals hasn't been tested.", "Spin–orbit coupling is left out, which can move the gradients at and beside Sb. In our tests it moved some heavy elements' by next to nothing, and Bi's in Bi₂Se₃ by over half."], "values": {"sites": {"Sb1": {"isomer_shift_mm_per_s": -1.31, "quadrupole_coupling_mm_per_s": 7.63, "Vzz_1e21_V_per_m2": -17.4, "asymmetry": 0, "Vzz_axis": "along c"}, "Sb2": {"isomer_shift_mm_per_s": 2.47, "quadrupole_coupling_mm_per_s": 0.87, "Vzz_1e21_V_per_m2": -1.98, "asymmetry": 0, "Vzz_axis": "along c (towards a neighbouring Pd)"}}, "mean_isomer_shift_mm_per_s": 0.58}, "structure": {"origin_choice": 2, "cell": {"a": 4.42, "c": 11.294}, "sites": [["Y", "2c", 0.25, 0.25, 0.2184], ["Pd", "2a", 0.75, 0.25, 0], ["Pd", "2c", 0.25, 0.25, 0.6395], ["Sb", "2b", 0.75, 0.25, 0.5], ["Sb", "2c", 0.25, 0.25, 0.8665]], "relaxed_in": "r²SCAN", "starting_structure": "a calculated one from the Open Quantum Materials Database"}, "ground_state": {"method": "r²SCAN", "program": "dft", "energy_above_hull_meV_per_atom": 153, "magnetic_order": "none"}, "notes_on_the_results": {"notes": ["By Löwdin's projections, Sb1's valence shell holds 1.69 s and 3.39 p electrons, of which the p orbital along the axis of Vzz holds 1.32 electrons, and the two across it 1.04 each on average; Sb2's valence shell holds 1.49 s and 3.75 p electrons, of which the p orbital along the axis of Vzz holds 1.25 electrons, and the two across it 1.25 each on average. These counts move charge from anions to cations, so they compare only between sites with like neighbours, and to about 0.03 electron. In our tests such counts followed large changes of a gradient, but not always those of about 10%. In a few test crystals an s electron was worth about −19 mm/s of shift, and a p electron +1."]}, "run_times": {"this_property": ["r²SCAN single point with electric field gradients (10 atoms, 1,690 k-points): 18 s on 16 vCPUs (Intel Xeon).", "r²SCAN single point with electric field gradients (10 atoms, 800 k-points): 65 s on 4 vCPUs (Intel Xeon).", "r²SCAN single point (10 atoms, 384 k-points): 42 s on 4 vCPUs (Intel Xeon).", "Together these used 12 vCPU-minutes."]}}